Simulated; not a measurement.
{"series": "Reduction of Ru(VI) with 1 × fluoride, at a net charge of q, to Ru(IV), with a proton for each electron", "what_changes": "the net charge q, by protons", "about": "These values are gathered from the members' own records, and the series may have further members that aren't given here. A pair of members is compared in the methods that have both. The methods disagree on it if two put it in opposite orders, each by more than any stated margin, and it's otherwise too close to tell if one is within that margin. Signs are counted likewise. A percentage is null where the mean size is within the margin. Agreement between methods doesn't show that they're right.", "quantities": [{"quantity": "standard potential against the hydrogen electrode, in V, with 12 outer waters", "methods_and_checks": ["Single points in def2-TZVPD and SMD water, with any CCSD(T) in a local approximation (DLPNO) and near its basis limit, on B3LYP-D4's structures and vibrations of the lowest forms that a learned potential proposed, at 25 °C. Any CCSD(T) has ωB97M-V's outer waters. All methods share their arrangements, which scatter by about 6 kJ/mol a solute, so small differences between members may be chance. Against 76 potentials that were measured, or follow from measured constants, ωB97M-V's values with 12 outer waters were 0.20 V off on average (34% of their mean size), with a mean error of +0.12. The other methods' average misses were: PBE0-D3(BJ) 0.19, r²SCAN-D4 0.31, CCSD(T) 0.08 (on 12). Between like-charged cases that differ only in the ion or the ligand, the 104 changes were off by 35% of their measured mean size, and 96% of the 83 of 0.2 V or more had the right sign. Within one oxidation state, the 46 changes were off by 14% of their measured mean size, and 100% of the 35 of 0.2 V or more had the right sign. The check of ωB97M-V, whose marks were 0.3 V, 50% and 85%, was passed."], "members": [{"member": "q = 0", "note": "[RuO₂F(OH)(H₂O)] + H₂O + 2 H⁺ + 2 e⁻ ⇌ [RuF(OH)₃(H₂O)₂].", "ωB97M-V": 1.52, "PBE0-D3(BJ)": 1.22, "r²SCAN-D4": 0.92}, {"member": "q = −1", "note": "[RuO₂F(OH)₂]⁻ + H₂O + 2 H⁺ + 2 e⁻ ⇌ [RuF(OH)₄(H₂O)]⁻. For a cluster of [RuO₂F(OH)₂]⁻: Its closed shell is unstable: letting the spins polarise lowers PBE0's energy by 0.03 eV in a small basis, but the energies are the closed shell's. Its record lists a doubt.", "ωB97M-V": 1.43, "PBE0-D3(BJ)": 1.19, "r²SCAN-D4": 0.9}], "agreement": {"margin": 0.05, "all methods": {"on_each_member's_sign": {"agree": 2, "disagree": 0}, "on_each_pair's_order": {"agree": 0, "disagree": 0, "too_close_to_tell": 1}}, "PBE0-D3(BJ) against ωB97M-V": {"on_each_member's_sign": {"agree": 2, "disagree": 0}, "on_each_pair's_order": {"agree": 0, "disagree": 0, "too_close_to_tell": 1}, "mean_difference": -0.27, "mean_absolute_difference_as_percent_of_the_mean_size": 18.3, "mean_absolute_difference_in_changes_between_members_as_percent_of_their_mean_size": 66.7}, "r²SCAN-D4 against ωB97M-V": {"on_each_member's_sign": {"agree": 2, "disagree": 0}, "on_each_pair's_order": {"agree": 0, "disagree": 0, "too_close_to_tell": 1}, "mean_difference": -0.565, "mean_absolute_difference_as_percent_of_the_mean_size": 38.3, "mean_absolute_difference_in_changes_between_members_as_percent_of_their_mean_size": 77.8}}}, {"quantity": "standard potential against the hydrogen electrode, in V, with no outer waters", "methods_and_checks": ["Single points in def2-TZVPD and SMD water, with any CCSD(T) in a local approximation (DLPNO) and near its basis limit, on B3LYP-D4's structures and vibrations of the lowest forms that a learned potential proposed, at 25 °C. Each species' form was chosen by ωB97M-V, allowing for outer waters, and so needn't be its lowest without them, or in another method. Against 76 potentials that were measured, or follow from measured constants, ωB97M-V's values with no outer waters were 0.47 V off on average (83% of their mean size), with a mean error of +0.43. The other methods' average misses were: PBE0-D3(BJ) 0.36, r²SCAN-D4 0.27, LC-ωPBE-D3(BJ) 0.44, CCSD(T) 0.29 (on 12). Between like-charged cases that differ only in the ion or the ligand, the 104 changes were off by 29% of their measured mean size, and 99% of the 83 of 0.2 V or more had the right sign. Within one oxidation state, the 46 changes were off by 18% of their measured mean size, and 100% of the 35 of 0.2 V or more had the right sign. The check of ωB97M-V, whose marks were 0.3 V, 50% and 85%, was missed."], "members": [{"member": "q = 0", "note": "[RuO₂F(OH)(H₂O)] + H₂O + 2 H⁺ + 2 e⁻ ⇌ [RuF(OH)₃(H₂O)₂].", "ωB97M-V": 1.37, "PBE0-D3(BJ)": 1.14, "r²SCAN-D4": 0.82, "LC-ωPBE-D3(BJ)": 1.34}, {"member": "q = −1", "note": "[RuO₂F(OH)₂]⁻ + H₂O + 2 H⁺ + 2 e⁻ ⇌ [RuF(OH)₄(H₂O)]⁻. For [RuO₂F(OH)₂]⁻: Its closed shell is unstable: letting the spins polarise lowers PBE0's energy by 0.03 eV in a small basis, but the energies are the closed shell's. Its record lists a doubt.", "ωB97M-V": 1.21, "PBE0-D3(BJ)": 0.98, "r²SCAN-D4": 0.64, "LC-ωPBE-D3(BJ)": 1.23}], "agreement": {"margin": 0.05, "all methods": {"on_each_member's_sign": {"agree": 2, "disagree": 0}, "on_each_pair's_order": {"agree": 1, "disagree": 0}}, "PBE0-D3(BJ) against ωB97M-V": {"on_each_member's_sign": {"agree": 2, "disagree": 0}, "on_each_pair's_order": {"agree": 1, "disagree": 0}, "mean_difference": -0.23, "mean_absolute_difference_as_percent_of_the_mean_size": 17.8, "mean_absolute_difference_in_changes_between_members_as_percent_of_their_mean_size": 0.0}, "r²SCAN-D4 against ωB97M-V": {"on_each_member's_sign": {"agree": 2, "disagree": 0}, "on_each_pair's_order": {"agree": 1, "disagree": 0}, "mean_difference": -0.56, "mean_absolute_difference_as_percent_of_the_mean_size": 43.4, "mean_absolute_difference_in_changes_between_members_as_percent_of_their_mean_size": 12.5}, "LC-ωPBE-D3(BJ) against ωB97M-V": {"on_each_member's_sign": {"agree": 2, "disagree": 0}, "on_each_pair's_order": {"agree": 1, "disagree": 0}, "mean_difference": -0.005, "mean_absolute_difference_as_percent_of_the_mean_size": 1.9, "mean_absolute_difference_in_changes_between_members_as_percent_of_their_mean_size": 31.2}}}]}